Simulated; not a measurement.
{"material": "amorphous SiO₂/largely crystalline HfO₂ with an oxide layer of Ag, at 10.9×10¹⁴ cations/cm²", "family": "thinner and thicker dipole layers between amorphous silica and largely crystalline hafnia", "design": {"dopant": "Ag", "codopant": null, "share": 50, "cations": 12}, "added_cations_1e14_per_cm2": {"Ag": 10.88}, "method": "Learned potentials made this structure. NEP89 quenched the two films, and PET-MAD relaxed them, and then, with every mass set to 25 u, melted the middle of the stack at 5000 K, held it at 3200 K for 4.5 ps, cooled it to 1400 K in 9 ps and then to 100 K, and relaxed it. r²SCAN at 500 eV (PAW, Γ point, dipole correction) then relaxed it for up to 12 steps, towards 0.12 eV/Å. Atoms tagged 0 stayed where the potentials put them, and those tagged 2 moved as one body. The undoped stacks' and crystalline oxides' values were calculated beforehand in the DFT code, with the same PAW files. A threshold shift is the vacuum step of a blank, which is the same stack with a layer of HfO₂, less this stack's. The blank's layer has as many cations as this one. What HSE06 adds to the blank is taken from a blank with eight. No cell was tested for whether bonds still join the silica to the hafnia.", "check_against_measurements": "At this dose the method failed its check. With La, Al and Y, mean shifts from the blank were 0.37 V off, where predicting no shift gives 0.29, though the three came out in the measured order. From the stack with no layer, which wasn't the check's zero, they were 0.20 V off. The measured values were interpolated or scaled from other doses, and the other elements and quantities are unchecked at this one. No measured shift was compared for Ag.", "limits": "There is no silicon channel, gate metal or fixed charge, and the layer was put at the interface by hand. The potentials have no explicit long-range electrostatics. PET-MAD's energies favour large dipoles more than r²SCAN's do, so it probably exaggerates differences between layers. The slab's free faces can set its gap. The melt's height is fixed by an assumed volume for each oxide, which the added thickness mostly repeats.", "note": "This is one small glass. Its step scatters from glass to glass by 0.6 to 1.2 V, depending on the layer, so only the mean of many is a prediction. A state's shares are as the DFT code divides it among the atoms, and another division would give other shares.", "zero_of_the_shifts": "The blank only adds HfO₂ to HfO₂, which should shift nothing, yet its vacuum step lies 0.41 ± 0.05 V from that of the stack with no layer, for an unknown cause. So the zero of these shifts is unsure by about that much, and those from the blank were mostly more negative than the measured ones.", "threshold_shift_of_all_cells_V": {"mean": -1.134, "standard_error": 0.082, "cells": 111, "mean_from_the_stack_with_no_layer": -0.73}, "r2SCAN": {"vacuum_step_hafnia_less_silica_eV": -1.069, "slab_gap_eV": 1.701, "highest_filled_state_shares": {"O": 0.45, "Si": 0.0, "Hf": 0.03, "Ag": 0.52}, "lowest_empty_state_shares": {"O": 0.37, "Si": 0.02, "Hf": 0.03, "Ag": 0.57}, "threshold_shift_V": -0.188, "largest_force_left_eV_per_angstrom": 0.077, "dopants": {"Ag": {"effective_coordination_number": 2.59, "oxygen_bond_angstrom": 2.252, "share_of_its_oxygens_on_Si": 0.45, "share_of_its_oxygens_on_Hf": 0.64}}, "Si_O_Si_bridges": 44, "oxygens_on_one_Si": 8, "O_O_bonds": 0}, "HSE06_on_that_structure": {"vacuum_step_hafnia_less_silica_eV": -1.157, "slab_gap_eV": 2.677}, "structure_from_the_learned_potentials": {"cell_angstrom": [10.5, 10.5, 29.0], "elements": "O Si Si O O Si Si O O Si O O Si O O O O O Si O O O O O O O O O Si O O Si O O O Si Si O O O Si O O O Si O O Si O O Si Si Si O Si O O O O Si O O Si Si Si O Si Si O O O O Hf Hf O Hf Hf O O O Hf Hf O O O O O O O O O O Hf O O O Hf Hf Hf O O O O O O Hf O Hf O O O O O O O O O Hf Hf Hf O O O Hf O O O Hf O O Hf Hf Hf O O Hf O O Hf O O Hf O Hf Ag O Ag Ag O Ag Ag Ag O Ag O O Ag Ag O Ag Ag Ag", "tags": "100010111110100100110000101010101110111100001000010111000110101000100110121112112212122212122221121221112221121211222221211111121211212222111122111111111111111111", "positions_angstrom": [[0.028, 10.433, 9.932], [2.773, 7.508, 5.914], [5.548, 6.995, 6.718], [3.584, 1.217, 7.659], [2.943, 1.68, 10.312], [3.217, 6.475, 8.425], [0.11, 4.782, 10.344], [1.14, 1.088, 11.94], [4.634, 10.161, 9.554], [6.194, 9.84, 13.345], [8.487, 2.319, 9.208], [2.497, 7.604, 7.514], [8.802, 0.915, 13.056], [8.548, 8.969, 5.756], [0.393, 4.509, 6.493], [1.339, 8.763, 11.616], [6.854, 7.806, 7.23], [10.115, 5.268, 8.856], [4.052, 1.15, 9.227], [1.273, 3.84, 15.409], [9.142, 8.653, 8.327], [6.147, 5.694, 5.957], [2.276, 0.732, 5.527], [8.913, 0.657, 7.294], [1.18, 3.551, 10.48], [10.33, 0.14, 5.149], [2.364, 3.181, 12.79], [8.212, 4.478, 7.2], [0.482, 10.184, 11.479], [4.796, 1.503, 5.377], [9.304, 4.18, 11.079], [2.027, 4.667, 6.447], [2.895, 6.918, 9.995], [6.502, 8.225, 10.272], [5.29, 2.127, 9.566], [0.05, 9.358, 8.747], [5.538, 3.712, 9.447], [4.987, 10.426, 14.211], [6.424, 8.252, 13.631], [5.966, 2.891, 13.953], [6.69, 4.342, 6.657], [7.545, 0.778, 5.033], [4.416, 7.71, 5.762], [2.776, 3.269, 6.037], [6.092, 9.768, 10.238], [5.593, 3.934, 7.8], [2.401, 5.958, 5.479], [9.656, 5.201, 7.308], [9.346, 6.672, 6.698], [9.606, 10.098, 12.363], [8.824, 0.057, 5.761], [1.939, 2.409, 11.373], [1.455, 7.457, 10.58], [0.724, 8.015, 9.299], [1.202, 10.078, 5.854], [2.55, 5.073, 7.935], [4.798, 6.534, 8.079], [0.656, 6.131, 11.121], [4.472, 4.595, 10.264], [6.364, 1.635, 5.79], [6.908, 3.896, 10.352], [6.475, 1.238, 7.372], [8.245, 3.024, 10.664], [3.366, 1.736, 6.144], [7.773, 1.135, 8.356], [0.888, 9.844, 7.445], [2.372, 3.095, 14.466], [8.456, 7.984, 7.022], [6.737, 3.186, 5.545], [9.718, 1.552, 14.207], [7.296, 0.065, 9.474], [1.851, 8.677, 5.261], [4.362, 3.489, 19.714], [4.534, 2.224, 23.541], [7.798, 9.781, 18.009], [8.22, 3.354, 19.79], [1.071, 8.957, 19.808], [2.782, 1.075, 23.965], [0.868, 5.11, 18.053], [4.454, 9.425, 17.953], [2.78, 10.141, 22.438], [6.286, 10.14, 22.436], [2.792, 4.607, 20.402], [4.533, 3.477, 21.959], [2.559, 7.735, 19.074], [6.285, 8.767, 23.906], [9.784, 8.766, 23.917], [8.044, 8.729, 21.955], [2.793, 9.926, 20.405], [2.781, 6.328, 23.966], [5.758, 1.38, 16.668], [4.533, 0.752, 22.15], [9.781, 4.886, 22.442], [8.033, 6.005, 22.146], [6.284, 1.075, 23.964], [2.457, 3.123, 18.391], [8.193, 8.782, 19.699], [4.533, 7.474, 23.538], [2.687, 4.657, 16.92], [1.025, 8.728, 21.955], [8.036, 3.479, 21.958], [9.777, 9.979, 20.32], [6.245, 9.642, 20.171], [6.26, 4.349, 20.117], [1.032, 0.756, 22.149], [2.78, 4.888, 22.444], [4.532, 6.002, 22.152], [9.518, 6.06, 18.224], [8.109, 4.512, 18.122], [6.285, 3.516, 23.912], [10.08, 2.502, 19.389], [8.035, 0.755, 22.146], [1.271, 9.695, 17.938], [6.27, 6.233, 16.41], [1.032, 3.477, 21.962], [2.779, 8.768, 23.906], [6.283, 6.327, 23.965], [8.035, 2.222, 23.54], [6.283, 4.888, 22.441], [6.242, 5.715, 18.301], [4.534, 8.727, 21.955], [9.337, 6.647, 16.365], [7.382, 1.745, 19.174], [6.011, 0.535, 18.422], [8.293, 1.924, 11.869], [9.768, 4.896, 20.269], [5.143, 6.891, 19.417], [8.035, 7.474, 23.537], [2.016, 9.06, 15.408], [9.779, 3.514, 23.916], [4.823, 1.729, 15.025], [0.998, 3.873, 19.712], [1.03, 7.475, 23.539], [10.081, 7.68, 19.288], [9.78, 6.323, 23.967], [9.783, 10.136, 22.44], [9.783, 1.071, 23.967], [1.031, 6.003, 22.151], [4.355, 8.581, 19.853], [4.62, 1.605, 19.37], [4.543, 4.506, 17.949], [2.809, 8.5, 17.138], [2.783, 3.517, 23.917], [1.032, 2.221, 23.544], [5.495, 6.455, 10.713], [7.567, 0.152, 13.816], [0.732, 0.207, 14.988], [9.718, 0.771, 18.108], [3.686, 3.802, 15.226], [8.127, 8.0, 11.827], [4.745, 7.271, 15.0], [7.867, 7.423, 15.035], [6.001, 10.267, 11.793], [0.268, 7.934, 15.638], [3.02, 6.579, 16.499], [2.738, 1.556, 14.826], [9.749, 2.915, 16.063], [8.592, 10.01, 15.944], [7.747, 6.969, 18.972], [5.079, 3.963, 12.334], [2.063, 1.128, 17.956], [6.27, 4.62, 15.106]]}, "structure_after_r2SCAN": {"cell_angstrom": [10.5, 10.5, 29.0], "elements": "O Si Si O O Si Si O O Si O O Si O O O O O Si O O O O O O O O O Si O O Si O O O Si Si O O O Si O O O Si O O Si O O Si Si Si O Si O O O O Si O O Si Si Si O Si Si O O O O Hf Hf O Hf Hf O O O Hf Hf O O O O O O O O O O Hf O O O Hf Hf Hf O O O O O O Hf O Hf O O O O O O O O O Hf Hf Hf O O O Hf O O O Hf O O Hf Hf Hf O O Hf O O Hf O O Hf O Hf Ag O Ag Ag O Ag Ag Ag O Ag O O Ag Ag O Ag Ag Ag", "tags": "100010111110100100110000101010101110111100001000010111000110101000100110121112112212122212122221121221112221121211222221211111121211212222111122111111111111111111", "positions_angstrom": [[0.013, 10.437, 9.914], [2.773, 7.508, 5.914], [5.548, 6.995, 6.718], [3.584, 1.217, 7.659], [2.874, 1.547, 10.208], [3.217, 6.475, 8.425], [0.084, 4.743, 10.316], [1.092, 1.077, 11.896], [4.674, 10.126, 9.41], [6.103, 9.762, 13.173], [8.433, 2.368, 9.17], [2.497, 7.604, 7.514], [8.674, 0.918, 12.965], [8.548, 8.969, 5.756], [0.393, 4.509, 6.493], [1.274, 8.738, 11.61], [6.854, 7.806, 7.23], [10.115, 5.268, 8.856], [4.072, 1.119, 9.191], [1.211, 3.86, 15.03], [9.142, 8.653, 8.327], [6.147, 5.694, 5.957], [2.276, 0.732, 5.527], [8.913, 0.657, 7.294], [1.083, 3.45, 10.289], [10.33, 0.14, 5.149], [2.354, 3.2, 12.497], [8.212, 4.478, 7.2], [0.435, 10.166, 11.464], [4.796, 1.503, 5.377], [9.27, 4.174, 11.069], [2.027, 4.667, 6.447], [2.89, 6.948, 9.991], [6.516, 8.191, 10.186], [5.233, 2.158, 9.6], [0.05, 9.358, 8.747], [5.486, 3.747, 9.436], [4.889, 10.283, 14.072], [6.33, 8.155, 13.292], [5.919, 2.742, 13.449], [6.69, 4.342, 6.657], [7.545, 0.778, 5.033], [4.416, 7.71, 5.762], [2.776, 3.269, 6.037], [6.098, 9.73, 10.14], [5.593, 3.934, 7.8], [2.401, 5.958, 5.479], [9.656, 5.201, 7.308], [9.346, 6.672, 6.698], [9.537, 10.111, 12.304], [8.824, 0.057, 5.761], [1.868, 2.339, 11.187], [1.432, 7.432, 10.575], [0.701, 7.999, 9.297], [1.202, 10.078, 5.854], [2.55, 5.073, 7.935], [4.798, 6.534, 8.079], [0.679, 6.068, 11.1], [4.386, 4.687, 10.123], [6.364, 1.635, 5.79], [6.848, 3.953, 10.341], [6.475, 1.238, 7.372], [8.171, 3.059, 10.63], [3.366, 1.736, 6.144], [7.773, 1.135, 8.356], [0.888, 9.844, 7.445], [2.3, 3.076, 14.148], [8.456, 7.984, 7.022], [6.737, 3.186, 5.545], [9.546, 1.639, 14.097], [7.329, 0.051, 9.456], [1.851, 8.677, 5.261], [4.344, 3.481, 19.104], [4.508, 2.227, 22.883], [7.721, 9.759, 17.418], [8.221, 3.329, 19.154], [1.042, 8.986, 19.121], [2.757, 1.079, 23.307], [0.918, 5.174, 17.524], [4.471, 9.494, 17.303], [2.754, 10.145, 21.779], [6.26, 10.143, 21.778], [2.781, 4.637, 19.76], [4.507, 3.48, 21.301], [2.561, 7.784, 18.352], [6.26, 8.77, 23.248], [9.758, 8.77, 23.259], [8.018, 8.732, 21.296], [2.758, 9.934, 19.745], [2.755, 6.332, 23.308], [5.775, 1.605, 16.202], [4.508, 0.756, 21.492], [9.755, 4.89, 21.784], [8.007, 6.008, 21.488], [6.258, 1.078, 23.306], [2.462, 3.114, 17.831], [8.178, 8.76, 19.071], [4.507, 7.478, 22.88], [2.671, 4.732, 16.418], [0.999, 8.732, 21.296], [8.01, 3.482, 21.299], [9.753, 9.976, 19.65], [6.216, 9.651, 19.559], [6.263, 4.355, 19.459], [1.006, 0.759, 21.49], [2.754, 4.891, 21.786], [4.506, 6.005, 21.493], [9.535, 6.034, 17.608], [8.142, 4.443, 17.437], [6.259, 3.52, 23.254], [10.078, 2.489, 18.775], [8.009, 0.759, 21.488], [1.273, 9.715, 17.253], [6.33, 6.132, 15.786], [1.006, 3.481, 21.304], [2.753, 8.771, 23.248], [6.257, 6.33, 23.306], [8.009, 2.226, 22.881], [6.257, 4.892, 21.783], [6.24, 5.705, 17.695], [4.508, 8.73, 21.296], [9.435, 6.405, 15.667], [7.407, 1.694, 18.63], [6.01, 0.548, 17.836], [8.194, 1.906, 11.766], [9.742, 4.904, 19.616], [5.158, 6.953, 18.733], [8.009, 7.478, 22.879], [1.934, 9.017, 14.751], [9.753, 3.518, 23.257], [4.76, 1.707, 14.601], [0.986, 3.858, 19.116], [1.004, 7.479, 22.88], [10.074, 7.703, 18.578], [9.754, 6.326, 23.308], [9.757, 10.14, 21.781], [9.757, 1.075, 23.309], [1.005, 6.006, 21.492], [4.339, 8.618, 19.198], [4.614, 1.601, 18.794], [4.52, 4.553, 17.372], [2.846, 8.548, 16.447], [2.757, 3.521, 23.259], [1.006, 2.225, 22.886], [5.355, 6.569, 10.938], [7.462, 0.075, 13.667], [0.62, 0.245, 14.746], [9.699, 0.878, 17.317], [3.668, 3.785, 14.776], [8.228, 8.014, 11.632], [4.654, 6.903, 14.245], [7.91, 7.152, 14.382], [5.891, 10.272, 11.657], [0.301, 7.764, 14.934], [3.046, 6.614, 15.834], [2.65, 1.538, 14.518], [9.277, 3.379, 15.56], [8.728, 9.54, 15.506], [7.773, 6.929, 18.325], [4.803, 4.212, 12.253], [2.064, 1.147, 17.31], [6.402, 4.436, 14.592]]}, "run_times": ["melt and quench of 2 cells with the learned potential PET-MAD, 64 runs (162 atoms): 2,714 to 6,648 s each on 4 vCPUs (AMD EPYC, Intel Xeon).", "r²SCAN relaxation, 126 runs (162 atoms): 126 to 1,139 s each on 16 vCPUs (AMD EPYC, Intel Xeon).", "HSE06 single point, 3 runs (162 atoms): 479 to 527 s each on 16 vCPUs (AMD EPYC)."]}